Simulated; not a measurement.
{"formula": "PbBr2", "space_group": "Pnma", "property": "the gap and the moments in a hybrid functional", "method": {"name": "a hybrid functional, starting from the crystal as relaxed in r²SCAN+rVV10", "program": "dft", "settings": {"hybrid": "PBE0"}, "run_in": "PBE0", "as_run": ["The DFT code calculated the crystal as relaxed in r²SCAN+rVV10, with no atom moved, in PBE0, which has 25% exact exchange at every range, with the rest of exchange and correlation from PBE."], "in_general": "Bands and any moments are made self-consistent in the hybrid from the ground state's magnetic order, with atoms held and without spin–orbit coupling. The less a crystal screens, the more exact exchange it needs. In our tests against 125 nonmagnetic solids' measured gaps, HSE06 was mostly nearer where PBE0 gave under 5 eV, which averaged 0.5 too wide. PBE0 was nearer above. Beyond 6.5 eV both fell short. The DFT code gives the levels and the moments, and our own scripts find the band edges among them.", "caveats": ["Spin–orbit coupling, which is left out, may narrow this gap. In our tests on 186 insulators with lead, pooled over methods from PBE and r²SCAN to hybrids and G₀W₀, it took 0.3 eV off the gap in the median, and up to 1.4."]}, "notes": ["The DFT code calculated the crystal as relaxed in r²SCAN+rVV10, with no atom moved, in PBE0, which has 25% exact exchange at every range, with the rest of exchange and correlation from PBE."], "structure": {"cell": {"a": 8.004, "b": 4.725, "c": 9.581}, "sites": [["Pb", "4c", 0.2344, 0.25, 0.0895], ["Br", "4c", 0.0172, 0.25, 0.8384], ["Br", "4c", 0.1419, 0.25, 0.4206]], "relaxed_in": "r²SCAN+rVV10", "starting_structure": "a measured one from the Crystallography Open Database"}, "values": {"band_gap_by_PBE0_in_eV": 4.73}, "notes_on_the_results": {"notes": ["Band gap (PBE0): 4.73 eV, indirect, from a point near k = (0.39, 0.45, 0.03) to a point near k = (0.37, 0, 0.41). The least direct gap is 4.85 eV, at a point near k = (0.31, 0.31, 0). Spin–orbit coupling, which is left out, may narrow this gap. In our tests on 186 insulators with lead, pooled over methods from PBE and r²SCAN to hybrids and G₀W₀, it took 0.3 eV off the gap in the median, and up to 1.4. r²SCAN+rVV10's own gap is 3.54 eV, and its least direct gap is 3.66 eV. Here k is in the reciprocal axes of the conventional cell."]}, "run_times": {"this_calculation": ["PBE0 single point with band energies (12 atoms, 16 k-points, bands at 11 k-points): 2.9 min on 16 vCPUs (AMD EPYC)."]}}